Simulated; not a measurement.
{"formula": "WFeCo", "space_group": "Imma", "property": "plasma frequency and Fermi velocity", "method": {"name": "r²SCAN", "program": "The DFT code and BoltzTraP2 26.3.1", "known_error": "In our tests on 28 metals, its plasma frequencies missed the measured ones by 13% in the median and were mostly too high, most of all in the magnets Fe and FeSn, at 1.7 and 2.6 times the measured."}, "notes": ["BoltzTraP2 interpolated the bands from 1166 irreducible k-points. The sums over the Fermi surface are at 300 K, without spin–orbit coupling. The plasma frequency is Drude's, unscreened. All electrons are taken to have one mean free path λ, which isn't calculated. Correlations that make electrons heavier are left out.", "These are the figures of the magnetic order that is given, and can change much with that order.", "The remaining notes are on the crystal's structure and ground state.", "r²SCAN puts the magnetic metals Cr, Fe and Co too low in energy beside many of their compounds, so one that has been made can seem unstable, most of all where that element is among its competing phases.", "r²SCAN can give a metal moments that are too large, or that the real one lacks, and can choose the wrong order."], "structure": {"cell": {"a": 4.713, "b": 4.783, "c": 6.639}, "sites": [["W", "4e", 0, 0.25, 0.6243], ["Fe", "4c", 0.25, 0.25, 0.25], ["Co", "4a", 0, 0, 0]], "relaxed_in": "r²SCAN", "starting_structure": "a calculated one from the Alexandria database"}, "values": {"plasma_frequency_eV": 3.86, "rms_fermi_velocity_1e5_m_per_s": 2.5, "resistivity_times_mean_free_path_1e-16_ohm_m2": 9.32, "lowest_plasma_frequency_eV": 3.59, "highest_plasma_frequency_eV": 4.01, "resistivity_times_mean_free_path_along_best_axis_1e-16_ohm_m2": 8.51, "resistivity_times_mean_free_path_along_worst_axis_1e-16_ohm_m2": 11.3, "spin_polarisation_of_current_percent": 35}, "ground_state": {"method": "r²SCAN", "program": "dft", "energy_above_hull_meV_per_atom": 254, "magnetic_order": "ferromagnetic"}, "notes_on_the_results": {"notes": ["The plasma frequency is 4.01 eV along a, 3.95 along b and 3.59 along c, with a root mean square of 3.86.", "The resistivity times λ is 8.51 × 10⁻¹⁶ Ω m² along a, 8.65 along b and 11.3 along c, with a harmonic mean of 9.32.", "The mean plasma frequency is 3.17 eV for the majority spin and 2.19 eV for the minority spin, which add in squares. In these sums the two spins have 0.53 and 0.61 states per eV and atom, with root-mean-square velocities of 3.01 and 1.95 × 10⁵ m/s. With one relaxation time, the current's spin polarisation is 35%, in favour of the majority spin."]}, "run_times": {"this_property": ["r²SCAN single point with band energies, 6 runs (6 atoms, 1,152 k-points, spin-polarised): from 14 s (bands at 171 k-points) to 22 s (bands at 583 k-points) on 16 vCPUs (AMD EPYC), summing to 1.9 min.", "BoltzTraP2, band interpolation and Boltzmann transport, 3 runs (6 atoms, 12 bands): from 6 s (171 irreducible k-points) to 12 s (1,166 irreducible k-points) on 4 vCPUs (AMD EPYC), summing to 25 s.", "Together these used 32 vCPU-minutes."]}}